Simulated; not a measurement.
{"formula": "Zr4In2CN", "space_group": "P-3m1", "property": "electric field gradients and quadrupole couplings", "method": {"name": "r²SCAN", "program": "dft", "known_error": "In our tests on 74 crystals, 83 quadrupole couplings of various elements lay typically 10% from the measured ones, and within 25% four times in five, though small ones can be far off."}, "notes": ["The gradients are for atoms at rest. Vzz is the tensor's principal value of largest size. A coupling is the size of eQVzz/h, for the isotope's tabulated quadrupole moment Q (Stone, IAEA, INDC(NDS)-0833, 2021). A site's number counts its element's sites in the structure's order.", "Spin–orbit coupling is left out, which can move the gradients at and beside In. In our tests it moved some heavy elements' by next to nothing, and Bi's in Bi₂Se₃ by over half.", "At Zr1, Zr2, C and N, a coarser mesh of k-points may change the gradient by up to a quarter, or by 0.04 × 10²¹ V/m² where it is small."], "values": {"sites": {"Zr1": {"Vzz_1e21_V_per_m2": 5.42, "asymmetry": 0.0, "isotope": "91Zr", "quadrupole_coupling_size_MHz": 23.1, "highest_NQR_line_MHz": 6.92}, "Zr2": {"Vzz_1e21_V_per_m2": 3.56, "asymmetry": 0.0, "isotope": "91Zr", "quadrupole_coupling_size_MHz": 15.2, "highest_NQR_line_MHz": 4.55}, "In": {"Vzz_1e21_V_per_m2": -25.7, "asymmetry": 0.0, "Vzz_axis": "along c", "isotope": "115In", "quadrupole_coupling_size_MHz": 479, "highest_NQR_line_MHz": 79.9}, "C": {"Vzz_1e21_V_per_m2": 0.18, "asymmetry": 0.0}, "N": {"Vzz_1e21_V_per_m2": -0.46, "asymmetry": 0.0, "isotope": "14N", "quadrupole_coupling_size_MHz": 0.226, "highest_NQR_line_MHz": 0.17}}}, "structure": {"cell": {"a": 3.344, "c": 14.838}, "sites": [["Zr", "2d", "1/3", "2/3", 0.0836], ["Zr", "2d", "1/3", "2/3", 0.4188], ["In", "2d", "1/3", "2/3", 0.7476], ["C", "1a", 0, 0, 0], ["N", "1b", 0, 0, 0.5]], "relaxed_in": "r²SCAN", "starting_structure": "a calculated one from the Open Quantum Materials Database"}, "ground_state": {"method": "r²SCAN", "program": "dft", "energy_above_hull_meV_per_atom": 0, "magnetic_order": "none"}, "notes_on_the_results": {"notes": ["By Löwdin's projections, In's p orbital along the axis of Vzz holds 1.06 electrons, and the two across it 0.63 each on average. These counts move charge from anions to cations, so they compare only between sites with like neighbours, and to about 0.03 electron. In our tests such counts followed large changes of a gradient, but not always those of about 10%."]}, "run_times": {"this_property": ["r²SCAN single point with electric field gradients, 2 runs (8 atoms): 9 s (1,805 k-points) and 17 s (3,042 k-points) on 16 vCPUs (AMD EPYC).", "r²SCAN single point (8 atoms, 900 k-points): 20 s on 4 vCPUs (AMD EPYC).", "Together these used 8.3 vCPU-minutes."]}}